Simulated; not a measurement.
{"subject": "Diffusion of Cl as an interstitial along the (10-11) twin boundary of TaN (WC type)", "series": ["Interstitials diffusing along the (10-11) twin boundary of TaN (WC type), in which the moving element changes", "Diffusion of Cl as an interstitial along grain boundaries of TaN (WC type), in which the boundary changes"], "method": "Plane-wave PAW r²SCAN, at a cutoff of 510 eV, with no spin–orbit coupling, zero-point energy, tunnelling or entropy. The periodic cell has 256 sites and one defect, 9.7 Å from its images. Its size is fixed, as are the atoms at its second boundary, 15.5 Å away. The perfect crystal's cell has 128 sites, and meshes that are about as dense. The perfect crystal's lowest form was also relaxed in r²SCAN in a cell of 432 sites. That changes its lowest energy by -0.23 eV in r²SCAN, and the segregation energies count from there. PBEsol and RPBE take r²SCAN's change. The perfect crystal's barriers are still the smaller cell's. A learned potential proposed the defect's forms and the hops between them, some of several atoms at once, within about 4.5 Å of the boundary. An optimiser of ours then relaxed on r²SCAN's forces the forms that might be lowest, and the forms and saddles of the lowest routes, aiming at 0.03 eV/Å, on 4 k-points and with a Gaussian smearing of 0.25 eV. Those runs had no spin. Hops in which atoms pass from site to site in a ring round the cell were left out. Each relaxed hop was traced from end to end, in steps that move no atom by more than about 1 Å, so a short one may have no points but its ends and its top. No frequencies were calculated. Each energy is a single point on 21 k-points, with a search for lower electronic states, extrapolated from a smearing of 0.15 eV. There the program solves a few k-points and interpolates to the rest, and the search's trials take a coarser mesh. The other methods are such single points on r²SCAN's deciding structures, on 21 k-points, scaled to their own volume of TaN: PBEsol (480 eV, lengths × 0.9954) and RPBE (480 eV, lengths × 1.0098). Lengths, charges and moments are r²SCAN's. A route is a chain of hops that carries Cl on without end, at least partly along the named direction, and its migration barrier is its highest point over that defect's lowest form. Each migration barrier counts from the lowest state in its own cell, so where the boundary binds the mover it can have a higher one than the crystal and still carry more.", "known_errors": "In random cases without a gap, a second search, twice as hard and on another potential, changed the easiest direction's value by 0.03 eV on average (2% of the mean value), and by over 0.1 eV in 4 of 32, and the other direction's by 0.02 eV on average (1% of the mean value), and by over 0.1 eV in 3 of 32. In tests, mostly of metals' grain boundaries, a new search in a cell of about twice the area changed the easiest direction's value by 0.15 eV on average (8% of the mean value), and by over 0.1 eV in 7 of 12, and the other direction's by 0.13 eV on average (6% of the mean value), and by over 0.1 eV in 3 of 11. One ordered boundary or interface at 0 K isn't a real one, which is more disordered and has many routes. ", "lab_check": "Too few measurements could be compared to pass or fail our migration barriers in conducting compounds. The mean error of r²SCAN was 1.56 eV for 3 loosely measured activation energies of guests in films of TiN (205% of their size, with all of ours too high). Such measurements disagree widely, and a film may have open gaps between its grains.", "clean_boundary": {"method": "r²SCAN", "crystal": "WC type", "disorientation_deg": 82.79, "energy_J_m2": 1.628, "excess_volume_A": 0.28, "work_of_separation_J_m2": 4.86, "roomiest_hole_radius_A": 2.07, "roomiest_hole_radius_in_the_bulk_A": 1.84, "repeat_in_coincidence_cells": 1, "found_by": "A search of 859 trials on interatomic potentials, ranked by the learned PET-MAD, varied the grains' slide, the boundary's number of atoms and its repeat, at the crystal's composition. r²SCAN relaxed the lowest candidates, and this is the lowest of those that ended soundly, or the simplest that ties with it."}, "doubts": ["Some of these results are doubtful; see the notes after them."], "in_the_perfect_crystal": [{"defect": "Cl as an interstitial", "searched": {"PET-MAD": {"starts": 33, "forms": 4, "paths": 161}, "r²SCAN": {"forms": 2, "paths": 2, "further_tops_looked_at": 1}}, "forms": [{"form": "A", "Cl": {"neighbours_A": {"Ta": [2.24, 2.33, 2.34, 2.34, 2.49, 2.49], "N": [2.3]}, "next_atom_beyond_those_A": 2.83, "Voronoi_volume_A3": 11.8, "Bader_charge_e": -0.95}, "antisites": ["Cl on N"], "atoms_between_sites": ["N"], "host_atoms_well_off_their_sites": 1, "over_the_lowest_form_eV": {"r²SCAN": 0.0}}, {"form": "B", "Cl": {"neighbours_A": {"Ta": [2.14, 2.14, 2.14], "N": [2.18, 2.18, 2.18]}, "next_atom_beyond_those_A": 2.76, "Voronoi_volume_A3": 9.7, "Bader_charge_e": -0.73}, "over_the_lowest_form_eV": {"r²SCAN": 2.86}}], "main_hops": [{"hop": 1, "between_forms": ["B", "B"], "atoms_that_move_A": [["Cl", 1.43]], "Cl_at_the_top": {"neighbours_A": {"Ta": [2.09, 2.09, 2.09], "N": [2.41, 2.41, 2.41, 2.41, 2.41, 2.41]}, "next_atom_beyond_those_A": 3.35, "Voronoi_volume_A3": 9.6, "Bader_charge_e": -0.59}, "top_over_its_two_ends_eV": {"r²SCAN": [0.25, 0.25]}, "top_over_the_lowest_form_eV": {"r²SCAN": 3.11}}, {"hop": 2, "between_forms": ["B", "B"], "atoms_that_move_A": [["Cl", 1.45]], "Cl_at_the_top": {"neighbours_A": {"N": [2.1, 2.11, 2.12], "Ta": [2.3, 2.3, 2.32, 2.32, 2.33, 2.33]}, "next_atom_beyond_those_A": 3.28, "Voronoi_volume_A3": 9.1, "Bader_charge_e": -1.01}, "top_over_its_two_ends_eV": {"r²SCAN": [1.32, 1.32]}, "top_over_the_lowest_form_eV": {"r²SCAN": 4.17}}], "lowest_route_in_any_direction": {"hops_in_a_repeat": 2, "repeat_A": 2.88, "highest_hop": 2, "migration_barrier_eV": {"r²SCAN": 4.17, "PBEsol": 3.6, "RPBE": 3.66}}}], "at_the_boundary": [{"defect": "Cl as an interstitial", "searched": {"PET-MAD": {"starts": 98, "forms": 31, "paths": 439}, "r²SCAN": {"forms": 6, "paths": 5, "further_tops_looked_at": 2}}, "forms": [{"form": "A", "Cl": {"height_A": 1.44, "neighbours_A": {"Ta": [2.32, 2.36, 2.38, 2.39, 2.42, 2.65], "N": [2.48, 2.89, 2.91, 2.93]}, "next_atom_beyond_those_A": 2.94, "Voronoi_volume_A3": 12.6, "Bader_charge_e": -0.93}, "antisites": ["Cl on N"], "atoms_between_sites": ["N"], "host_atoms_well_off_their_sites": 1, "over_the_lowest_form_eV": {"r²SCAN": 0.0}}, {"form": "B", "Cl": {"height_A": 0.81, "neighbours_A": {"Ta": [2.22, 2.29, 2.31, 2.31, 2.54], "N": [2.38, 2.76]}, "next_atom_beyond_those_A": 2.82, "Voronoi_volume_A3": 12.4, "Bader_charge_e": -0.9}, "antisites": ["Cl on N"], "atoms_between_sites": ["N"], "host_atoms_well_off_their_sites": 1, "over_the_lowest_form_eV": {"r²SCAN": 0.74}}, {"form": "C", "Cl": {"height_A": 0.16, "neighbours_A": {"Ta": [2.24, 2.24, 2.25, 2.25], "N": [2.46, 2.46, 2.51, 2.51, 2.58]}, "next_atom_beyond_those_A": 2.91, "Voronoi_volume_A3": 10.8, "Bader_charge_e": -0.88}, "over_the_lowest_form_eV": {"r²SCAN": 1.5}}, {"form": "D", "Cl": {"height_A": 0.43, "neighbours_A": {"Ta": [2.23, 2.25, 2.41, 2.42, 2.5], "N": [2.25, 2.56, 2.56, 2.78]}, "next_atom_beyond_those_A": 2.88, "Voronoi_volume_A3": 11.9, "Bader_charge_e": -0.92}, "atoms_between_sites": ["Cl", "N"], "host_atoms_well_off_their_sites": 1, "over_the_lowest_form_eV": {"r²SCAN": 2.21}}, {"form": "E", "Cl": {"height_A": 0.14, "neighbours_A": {"Ta": [2.21, 2.22, 2.4, 2.42, 2.58], "N": [2.35, 2.37, 2.73]}, "next_atom_beyond_those_A": 2.78, "Voronoi_volume_A3": 11.7, "Bader_charge_e": -0.9}, "atoms_between_sites": ["Cl", "N"], "host_atoms_well_off_their_sites": 1, "over_the_lowest_form_eV": {"r²SCAN": 3.27}}], "main_hops": [{"hop": 1, "between_forms": ["B", "D"], "atoms_that_move_A": [["Cl", 1.44]], "Cl_at_the_top": {"height_A": 0.65, "neighbours_A": {"Ta": [2.24, 2.27, 2.27, 2.52, 2.75], "N": [2.37, 2.51, 2.58, 2.79]}, "next_atom_beyond_those_A": 2.87, "Voronoi_volume_A3": 12.3, "Bader_charge_e": -1.01}, "top_over_its_two_ends_eV": {"r²SCAN": [1.94, 0.46]}, "top_over_the_lowest_form_eV": {"r²SCAN": 2.68}}, {"hop": 2, "between_forms": ["D", "C"], "atoms_that_move_A": [["N", 1.85], ["Cl", 1.04]], "Cl_at_the_top": {"height_A": 0.24, "neighbours_A": {"N": [2.23, 2.32], "Ta": [2.23, 2.28, 2.3, 2.32]}, "next_atom_beyond_those_A": 2.61, "Voronoi_volume_A3": 11.2, "Bader_charge_e": -0.79}, "top_over_its_two_ends_eV": {"r²SCAN": [1.32, 2.04]}, "top_over_the_lowest_form_eV": {"r²SCAN": 3.54}}, {"hop": 3, "between_forms": ["E", "C"], "atoms_that_move_A": [["N", 1.75]], "N_at_the_top": {"height_A": 0.47, "neighbours_A": {"Ta": [2.01, 2.02]}, "next_atom_beyond_those_A": 2.3, "Voronoi_volume_A3": 11.8, "Bader_charge_e": -1.59}, "top_over_its_two_ends_eV": {"r²SCAN": [0.35, 2.11]}, "top_over_the_lowest_form_eV": {"r²SCAN": 3.61}}, {"hop": 4, "between_forms": ["E", "B"], "atoms_that_move_A": [["Cl", 1.93]], "Cl_at_the_top": {"height_A": 0.14, "neighbours_A": {"Ta": [2.18, 2.19, 2.37], "N": [2.42, 2.44]}, "next_atom_beyond_those_A": 2.75, "Voronoi_volume_A3": 13.2, "Bader_charge_e": -0.81}, "top_over_its_two_ends_eV": {"r²SCAN": [0.63, 3.16]}, "top_over_the_lowest_form_eV": {"r²SCAN": 3.9}}], "lowest_route_along_[1-210]": {"hops_in_a_repeat": 4, "repeat_A": {"[1-210]": 1.47, "[10-1-2]": 3.85}, "highest_hop": 4, "migration_barrier_eV": {"r²SCAN": 3.9, "PBEsol": 3.86, "RPBE": 3.46}}, "lowest_route_along_[10-1-2]": {"hops_in_a_repeat": 4, "repeat_A": {"[1-210]": 1.47, "[10-1-2]": 3.85}, "highest_hop": 4, "migration_barrier_eV": {"r²SCAN": 3.9, "PBEsol": 3.86, "RPBE": 3.46}}}], "result": {"in the perfect crystal": {"migration_barrier_eV": {"r²SCAN": 4.17, "PBEsol": 3.6, "RPBE": 3.66}}, "along [1-210]": {"migration_barrier_eV": {"r²SCAN": 3.9, "PBEsol": 3.86, "RPBE": 3.46}}, "along [10-1-2]": {"migration_barrier_eV": {"r²SCAN": 3.9, "PBEsol": 3.86, "RPBE": 3.46}}, "segregation_energy_eV_negative_if_bound": {"r²SCAN": -4.7, "PBEsol": -4.61, "RPBE": -4.31}, "easiest_top_over_the_lowest_state_in_the_perfect_crystal_eV": {"r²SCAN": -0.8, "PBEsol": -0.75, "RPBE": -0.85}, "easiest_direction_less_the_perfect_crystal_eV": {"r²SCAN": -0.27, "PBEsol": 0.26, "RPBE": -0.2}, "agreement": "The methods disagree on the sign. In r²SCAN and RPBE the migration barrier is lower along the boundary. In PBEsol the migration barrier is higher along the boundary. They span 0.53 eV, or 196% of the largest.", "with_the_segregation_energy_counted": {"about": "That difference plus the segregation energy is the change in the activation energy of the flux that this defect carries, while it's dilute and in equilibrium with the perfect crystal. A strongly bound one soon fills its sites, and then gains less. Another defect may carry more.", "easiest_direction_less_the_perfect_crystal_eV": {"r²SCAN": -4.98, "PBEsol": -4.35, "RPBE": -4.51}, "agreement": "The methods agree on the sign. In r²SCAN, PBEsol and RPBE that flux has a lower activation energy along the boundary. They span 0.63 eV, or 13% of the largest."}, "log10_rates": {"about": "The common logarithm of (kT/h) exp(−E/kT), per second, with that migration barrier as E. The prefactor is assumed, and entropies and correlation are left out, so it may be off by a few powers of ten. It's for a defect that is already there.", "at_100_C": {"easiest direction": {"r²SCAN": -39.8, "PBEsol": -39.2, "RPBE": -33.8, "spread": 6.0}, "perfect crystal": {"r²SCAN": -43.4, "PBEsol": -35.7, "RPBE": -36.5, "spread": 7.7}}, "at_400_C": {"easiest direction": {"r²SCAN": -16.1, "PBEsol": -15.8, "RPBE": -12.8, "spread": 3.3}, "perfect crystal": {"r²SCAN": -18.1, "PBEsol": -13.8, "RPBE": -14.3, "spread": 4.3}}}}, "structures": {"of": "Cl as an interstitial, at the boundary, relaxed in r²SCAN", "cell_A": [[5.873, 7.6913, 0.0], [-5.873, 7.6913, 0.0], [0.0, 0.0, 31.0727]], "boundary_at_z_A": 15.54, "symbols": "Ta N Ta N Ta N Ta N Ta N Ta N Ta N Ta N Ta N Ta N Ta N Ta N Ta N Ta N Ta N Ta N Ta N Ta N Ta N Ta N Ta N Ta N Ta N Ta N Ta N Ta N Ta N Ta N Ta N Ta N Ta N Ta N Ta N Ta N Ta N Ta N Ta N Ta N Ta N Ta N Ta N Ta N Ta N Ta N Ta N Ta N Ta N Ta N Ta N Ta N Ta N Ta N Ta N Ta N Ta N Ta N Ta N Ta N Ta N Ta N Ta N Ta N Ta N Ta N Ta N Ta N Ta N Ta N Ta N Ta N Ta N Ta N Ta N Ta N Ta N Ta N Ta N Ta N Ta N Ta N Ta N Ta N Ta N Ta N Ta N Ta N Ta N Ta N Ta N Ta N Ta N Ta N Ta N Ta N Ta N Ta N Ta N Ta N Ta N Ta N Ta N Ta N Ta N Ta N Ta N Ta N Ta N Ta N Ta N Ta N Ta N Ta N Ta N Ta N Ta N Ta N Ta N Ta N Ta N Ta N Ta N Ta N Ta N Ta N Ta N Ta N Ta N Ta N Cl", "lowest_form_A": [[2.2, 0.92, 1.12], [-0.73, 3.06, 1.44], [-0.73, 2.7, 30.06], [2.2, 0.39, 30.19], [0.73, 4.76, 1.12], [-2.2, 6.9, 1.44], [-2.2, 6.55, 30.06], [0.73, 4.24, 30.19], [-0.73, 8.61, 1.12], [-3.67, 10.75, 1.44], [-3.67, 10.39, 30.06], [-0.73, 8.08, 30.19], [3.67, 4.76, 1.12], [0.73, 6.9, 1.44], [0.73, 6.55, 30.06], [3.67, 4.24, 30.19], [2.2, 8.61, 1.12], [-0.73, 10.75, 1.44], [-0.73, 10.39, 30.06], [2.2, 8.08, 30.19], [0.73, 12.45, 1.12], [-2.2, 14.59, 1.44], [-2.2, 14.24, 30.06], [0.73, 11.93, 30.19], [5.14, 8.61, 1.12], [2.2, 10.75, 1.44], [2.2, 10.39, 30.06], [5.14, 8.08, 30.19], [3.67, 12.45, 1.12], [0.73, 14.59, 1.44], [0.73, 14.24, 30.06], [3.67, 11.93, 30.19], [0.73, 2.6, 3.01], [2.2, 0.95, 3.36], [0.73, 0.44, 4.93], [0.73, 2.64, 5.24], [-0.74, 2.13, 6.83], [0.73, 0.48, 7.15], [0.73, 3.82, 8.73], [-0.74, 2.17, 9.05], [0.73, 1.66, 10.63], [2.2, 0.01, 10.94], [-0.73, 3.36, 12.55], [0.73, 1.72, 12.8], [2.17, 1.17, 14.38], [-0.81, 3.57, 14.63], [-0.73, 2.86, 16.66], [0.75, 1.98, 15.54], [0.67, 1.22, 18.66], [-0.74, 2.86, 18.93], [0.74, 3.39, 20.51], [0.73, 1.18, 20.84], [2.21, 1.71, 22.42], [0.74, 3.35, 22.73], [0.74, 0.03, 24.31], [2.21, 1.67, 24.63], [0.74, 2.2, 26.22], [-0.73, 3.84, 26.53], [2.2, 0.51, 28.12], [0.74, 2.16, 28.45], [-0.74, 6.44, 3.01], [0.73, 4.8, 3.36], [-0.74, 4.28, 4.93], [-0.74, 6.49, 5.24], [-2.2, 5.97, 6.83], [-0.74, 4.33, 7.15], [-0.74, 7.66, 8.73], [-2.2, 6.02, 9.05], [-0.74, 5.5, 10.64], [0.73, 3.87, 10.96], [-2.2, 7.19, 12.54], [-0.74, 5.56, 12.87], [0.72, 5.03, 14.5], [-2.21, 7.32, 14.65], [-2.04, 6.62, 16.63], [0.75, 4.61, 17.01], [-0.71, 5.05, 18.59], [-2.16, 6.7, 18.92], [-0.71, 7.22, 20.52], [-0.73, 5.03, 20.82], [0.74, 5.55, 22.42], [-0.73, 7.19, 22.73], [-0.73, 3.88, 24.32], [0.74, 5.52, 24.63], [-0.73, 6.04, 26.22], [-2.2, 7.68, 26.53], [0.74, 4.35, 28.12], [-0.73, 6.0, 28.45], [-2.2, 10.29, 3.01], [-0.74, 8.64, 3.36], [-2.2, 8.13, 4.93], [-2.2, 10.34, 5.24], [-3.67, 9.82, 6.83], [-2.2, 8.18, 7.15], [-2.21, 11.51, 8.73], [-3.67, 9.87, 9.05], [-2.2, 9.35, 10.64], [-0.74, 7.71, 10.96], [-3.68, 11.07, 12.54], [-2.2, 9.4, 12.87], [-0.74, 8.85, 14.5], [-3.6, 11.3, 14.62], [-3.69, 10.72, 16.62], [-0.71, 8.46, 17.02], [-2.1, 8.93, 18.67], [-3.66, 10.57, 18.94], [-2.2, 11.09, 20.52], [-2.19, 8.87, 20.84], [-0.73, 9.4, 22.41], [-2.2, 11.04, 22.73], [-2.2, 7.72, 24.31], [-0.73, 9.36, 24.63], [-2.2, 9.89, 26.22], [-3.67, 11.52, 26.53], [-0.73, 8.2, 28.12], [-2.2, 9.85, 28.45], [2.2, 6.44, 3.01], [3.67, 4.8, 3.36], [2.2, 4.28, 4.93], [2.2, 6.49, 5.24], [0.73, 5.97, 6.83], [2.2, 4.33, 7.15], [2.2, 7.66, 8.73], [0.73, 6.02, 9.05], [2.2, 5.51, 10.64], [3.67, 3.86, 10.96], [0.73, 7.2, 12.55], [2.2, 5.57, 12.88], [3.7, 5.06, 14.49], [0.73, 7.32, 14.65], [0.77, 6.76, 16.66], [3.67, 4.62, 17.01], [2.21, 5.07, 18.6], [0.75, 6.71, 18.93], [2.2, 7.23, 20.51], [2.2, 5.03, 20.83], [3.67, 5.55, 22.42], [2.21, 7.2, 22.73], [2.21, 3.87, 24.32], [3.67, 5.52, 24.63], [2.2, 6.04, 26.22], [0.74, 7.68, 26.53], [3.67, 4.35, 28.12], [2.2, 6.0, 28.46], [0.73, 10.29, 3.01], [2.2, 8.64, 3.36], [0.73, 8.13, 4.93], [0.73, 10.34, 5.24], [-0.74, 9.82, 6.83], [0.73, 8.18, 7.15], [0.73, 11.5, 8.73], [-0.74, 9.86, 9.05], [0.73, 9.34, 10.64], [2.2, 7.71, 10.96], [-0.74, 11.03, 12.55], [0.73, 9.39, 12.89], [2.2, 8.85, 14.5], [-0.74, 11.16, 14.64], [-0.72, 10.6, 16.65], [2.2, 8.46, 17.01], [0.75, 8.92, 18.58], [-0.72, 10.57, 18.94], [0.74, 11.08, 20.51], [0.74, 8.88, 20.83], [2.21, 9.4, 22.41], [0.74, 11.04, 22.73], [0.74, 7.72, 24.32], [2.21, 9.36, 24.63], [0.74, 9.89, 26.22], [-0.73, 11.53, 26.53], [2.2, 8.2, 28.12], [0.74, 9.85, 28.45], [-0.74, 14.13, 3.01], [0.73, 12.49, 3.36], [-0.74, 11.98, 4.93], [-0.74, 14.18, 5.24], [-2.2, 13.66, 6.83], [-0.74, 12.02, 7.15], [-0.74, 15.35, 8.73], [-2.21, 13.71, 9.05], [-0.74, 13.18, 10.63], [0.73, 11.54, 10.96], [-2.21, 14.89, 12.54], [-0.73, 13.23, 12.86], [0.74, 12.68, 14.47], [-2.2, 15.02, 14.65], [-2.23, 14.45, 16.68], [0.72, 12.28, 17.02], [-0.74, 12.76, 18.59], [-2.21, 14.4, 18.94], [-0.74, 14.92, 20.52], [-0.73, 12.72, 20.83], [0.74, 13.24, 22.41], [-0.73, 14.88, 22.73], [-0.73, 11.57, 24.32], [0.74, 13.21, 24.63], [-0.73, 13.73, 26.22], [-2.2, 15.37, 26.53], [0.74, 12.04, 28.12], [-0.73, 13.69, 28.45], [3.67, 10.29, 3.01], [5.14, 8.64, 3.36], [3.67, 8.13, 4.93], [3.67, 10.34, 5.24], [2.2, 9.82, 6.83], [3.67, 8.18, 7.15], [3.67, 11.5, 8.73], [2.2, 9.86, 9.05], [3.67, 9.34, 10.64], [5.13, 7.7, 10.95], [2.2, 11.03, 12.54], [3.67, 9.39, 12.88], [5.15, 8.85, 14.44], [2.2, 11.15, 14.64], [2.2, 10.6, 16.65], [5.08, 8.39, 17.14], [3.65, 8.92, 18.6], [2.2, 10.57, 18.93], [3.67, 11.08, 20.51], [3.67, 8.88, 20.83], [5.14, 9.4, 22.42], [3.67, 11.04, 22.73], [3.67, 7.72, 24.32], [5.14, 9.36, 24.63], [3.67, 9.89, 26.22], [2.2, 11.53, 26.53], [5.14, 8.2, 28.12], [3.67, 9.85, 28.45], [2.2, 14.13, 3.01], [3.67, 12.49, 3.36], [2.2, 11.98, 4.93], [2.2, 14.18, 5.24], [0.73, 13.66, 6.83], [2.2, 12.02, 7.15], [2.2, 15.35, 8.73], [0.73, 13.71, 9.05], [2.2, 13.18, 10.63], [3.67, 11.55, 10.96], [0.73, 14.86, 12.52], [2.19, 13.23, 12.86], [3.64, 12.71, 14.46], [0.73, 14.94, 14.62], [0.6, 14.35, 16.62], [3.69, 12.25, 17.03], [2.21, 12.77, 18.57], [0.72, 14.4, 18.92], [2.21, 14.92, 20.5], [2.21, 12.72, 20.81], [3.68, 13.24, 22.41], [2.21, 14.89, 22.72], [2.21, 11.57, 24.31], [3.67, 13.21, 24.63], [2.2, 13.73, 26.22], [0.74, 15.37, 26.53], [3.67, 12.04, 28.12], [2.2, 13.69, 28.45], [2.28, 0.68, 16.98]], "top_of_the_easiest_route_A": [[2.2, 0.92, 1.12], [-0.73, 3.06, 1.44], [-0.73, 2.7, 30.06], [2.2, 0.39, 30.19], [0.73, 4.76, 1.12], [-2.2, 6.9, 1.44], [-2.2, 6.55, 30.06], [0.73, 4.24, 30.19], [-0.73, 8.61, 1.12], [-3.67, 10.75, 1.44], [-3.67, 10.39, 30.06], [-0.73, 8.08, 30.19], [3.67, 4.76, 1.12], [0.73, 6.9, 1.44], [0.73, 6.55, 30.06], [3.67, 4.24, 30.19], [2.2, 8.61, 1.12], [-0.73, 10.75, 1.44], [-0.73, 10.39, 30.06], [2.2, 8.08, 30.19], [0.73, 12.45, 1.12], [-2.2, 14.59, 1.44], [-2.2, 14.24, 30.06], [0.73, 11.93, 30.19], [5.14, 8.61, 1.12], [2.2, 10.75, 1.44], [2.2, 10.39, 30.06], [5.14, 8.08, 30.19], [3.67, 12.45, 1.12], [0.73, 14.59, 1.44], [0.73, 14.24, 30.06], [3.67, 11.93, 30.19], [0.73, 2.6, 3.01], [2.2, 0.96, 3.35], [0.73, 0.45, 4.92], [0.73, 2.65, 5.24], [-0.74, 2.14, 6.82], [0.73, 0.5, 7.14], [0.73, 3.82, 8.72], [-0.74, 2.19, 9.04], [0.72, 1.68, 10.63], [2.18, 0.04, 10.93], [-0.74, 3.37, 12.55], [0.71, 1.72, 12.9], [2.19, 1.17, 14.51], [-2.06, 2.23, 15.47], [-0.72, 2.79, 16.86], [2.22, 0.75, 17.01], [0.77, 1.19, 18.63], [-0.72, 2.83, 19.0], [0.75, 3.36, 20.55], [0.75, 1.16, 20.86], [2.22, 1.69, 22.43], [0.74, 3.34, 22.75], [0.74, 0.02, 24.33], [2.21, 1.66, 24.65], [0.74, 2.19, 26.22], [-0.73, 3.83, 26.54], [2.2, 0.5, 28.12], [0.74, 2.15, 28.46], [-0.74, 6.44, 3.01], [0.73, 4.8, 3.35], [-0.74, 4.29, 4.92], [-0.74, 6.5, 5.24], [-2.21, 5.98, 6.82], [-0.74, 4.34, 7.14], [-0.74, 7.67, 8.71], [-2.21, 6.03, 9.03], [-0.74, 5.52, 10.62], [0.72, 3.87, 10.94], [-2.21, 7.23, 12.51], [-0.74, 5.6, 12.78], [1.06, 5.15, 14.3], [-2.24, 7.33, 14.64], [-2.24, 6.72, 16.69], [0.82, 4.55, 17.26], [-0.72, 5.06, 18.65], [-2.19, 6.71, 18.95], [-0.72, 7.23, 20.52], [-0.72, 5.02, 20.86], [0.74, 5.54, 22.43], [-0.73, 7.18, 22.74], [-0.73, 3.86, 24.33], [0.74, 5.51, 24.65], [-0.73, 6.04, 26.22], [-2.2, 7.67, 26.54], [0.74, 4.35, 28.12], [-0.73, 6.0, 28.46], [-2.2, 10.29, 3.01], [-0.74, 8.65, 3.35], [-2.21, 8.14, 4.92], [-2.21, 10.34, 5.24], [-3.68, 9.83, 6.82], [-2.21, 8.19, 7.14], [-2.21, 11.51, 8.71], [-3.68, 9.88, 9.04], [-2.21, 9.36, 10.62], [-0.74, 7.72, 10.93], [-3.67, 11.03, 12.52], [-2.2, 9.4, 12.88], [-0.73, 8.84, 14.51], [-3.6, 11.16, 14.64], [-3.67, 10.62, 16.68], [-0.72, 8.44, 16.97], [-2.18, 8.91, 18.58], [-3.64, 10.54, 18.96], [-2.18, 11.06, 20.53], [-2.19, 8.86, 20.84], [-0.72, 9.38, 22.42], [-2.19, 11.03, 22.75], [-2.19, 7.71, 24.33], [-0.73, 9.35, 24.64], [-2.2, 9.88, 26.22], [-3.67, 11.52, 26.54], [-0.73, 8.2, 28.12], [-2.2, 9.85, 28.46], [2.2, 6.44, 3.01], [3.67, 4.8, 3.35], [2.2, 4.29, 4.92], [2.2, 6.5, 5.24], [0.73, 5.98, 6.82], [2.2, 4.34, 7.14], [2.2, 7.68, 8.71], [0.73, 6.03, 9.03], [2.21, 5.52, 10.6], [3.67, 3.86, 10.93], [0.73, 7.23, 12.51], [2.29, 5.6, 12.74], [3.72, 5.01, 14.48], [0.77, 7.32, 14.64], [0.8, 6.71, 16.68], [3.69, 4.6, 17.06], [2.24, 5.06, 18.65], [0.75, 6.71, 18.95], [2.21, 7.22, 20.53], [2.22, 5.01, 20.86], [3.68, 5.54, 22.43], [2.21, 7.18, 22.75], [2.21, 3.86, 24.33], [3.68, 5.51, 24.64], [2.21, 6.04, 26.22], [0.74, 7.67, 26.54], [3.67, 4.35, 28.12], [2.2, 6.0, 28.46], [0.73, 10.29, 3.01], [2.2, 8.65, 3.35], [0.73, 8.14, 4.92], [0.73, 10.34, 5.24], [-0.74, 9.83, 6.82], [0.73, 8.19, 7.14], [0.72, 11.51, 8.71], [-0.74, 9.87, 9.03], [0.72, 9.36, 10.62], [2.21, 7.73, 10.93], [-0.75, 11.03, 12.54], [0.73, 9.4, 12.89], [2.24, 8.88, 14.49], [-0.75, 11.11, 14.64], [-0.73, 10.61, 16.67], [2.2, 8.41, 17.06], [0.74, 8.91, 18.58], [-0.72, 10.54, 18.94], [0.74, 11.06, 20.53], [0.74, 8.86, 20.84], [2.21, 9.38, 22.43], [0.74, 11.03, 22.75], [0.74, 7.71, 24.33], [2.21, 9.35, 24.64], [0.74, 9.88, 26.22], [-0.73, 11.52, 26.54], [2.2, 8.2, 28.12], [0.74, 9.85, 28.46], [-0.74, 14.14, 3.01], [0.73, 12.49, 3.35], [-0.74, 11.98, 4.92], [-0.74, 14.19, 5.24], [-2.21, 13.67, 6.82], [-0.74, 12.03, 7.13], [-0.74, 15.36, 8.72], [-2.21, 13.72, 9.03], [-0.74, 13.2, 10.61], [0.72, 11.56, 10.93], [-2.19, 14.9, 12.51], [-0.75, 13.26, 12.82], [0.6, 12.74, 14.47], [-2.19, 14.98, 14.64], [-2.18, 14.42, 16.68], [0.73, 12.28, 17.06], [-0.72, 12.75, 18.61], [-2.19, 14.39, 18.96], [-0.72, 14.9, 20.54], [-0.72, 12.7, 20.85], [0.74, 13.23, 22.43], [-0.72, 14.87, 22.75], [-0.73, 11.55, 24.33], [0.74, 13.2, 24.64], [-0.73, 13.73, 26.22], [-2.2, 15.36, 26.54], [0.74, 12.04, 28.12], [-0.73, 13.69, 28.46], [3.67, 10.29, 3.01], [5.14, 8.65, 3.35], [3.67, 8.14, 4.92], [3.67, 10.34, 5.24], [2.2, 9.83, 6.82], [3.66, 8.19, 7.14], [3.66, 11.52, 8.72], [2.19, 9.88, 9.04], [3.66, 9.37, 10.62], [5.13, 7.73, 10.93], [2.17, 11.04, 12.52], [3.66, 9.42, 12.82], [5.14, 8.82, 14.46], [2.01, 11.28, 14.61], [2.24, 10.63, 16.68], [5.18, 8.35, 17.15], [3.67, 8.87, 18.64], [2.2, 10.54, 18.95], [3.68, 11.05, 20.54], [3.68, 8.85, 20.86], [5.15, 9.38, 22.43], [3.68, 11.03, 22.75], [3.68, 7.71, 24.33], [5.14, 9.35, 24.65], [3.68, 9.88, 26.22], [2.21, 11.52, 26.54], [5.14, 8.2, 28.12], [3.67, 9.85, 28.46], [2.2, 14.14, 3.01], [3.67, 12.49, 3.35], [2.2, 11.98, 4.92], [2.2, 14.19, 5.24], [0.73, 13.67, 6.82], [2.2, 12.03, 7.14], [2.19, 15.37, 8.71], [0.72, 13.72, 9.03], [2.18, 13.21, 10.6], [3.66, 11.57, 10.94], [0.71, 14.91, 12.51], [2.1, 13.3, 12.73], [3.29, 12.86, 14.33], [0.72, 15.02, 14.64], [0.75, 14.42, 16.68], [3.6, 12.24, 17.27], [2.18, 12.75, 18.65], [0.75, 14.39, 18.96], [2.22, 14.92, 20.53], [2.21, 12.71, 20.86], [3.68, 13.23, 22.43], [2.21, 14.88, 22.75], [2.21, 11.56, 24.33], [3.68, 13.2, 24.64], [2.21, 13.73, 26.22], [0.74, 15.36, 26.54], [3.67, 12.04, 28.12], [2.2, 13.69, 28.46], [-0.75, 4.65, 15.4]]}, "notes_on_the_results": {"doubts": ["For Cl as an interstitial, at the boundary: its lowest form has an atom on another element's site, and might come apart. Such forms weren't sought systematically, so other cells may have one that was missed. In r²SCAN, at the relaxations' settings, it lies 1.48 eV under the lowest relaxed form with none, from which its barriers would be that much lower. Its routes don't pass that form, so its barriers assume equilibrium between the forms, and leaving it may take more.", "For Cl as an interstitial, at the boundary: its route along [1-210] passes a form with an atom on another element's site, and such routes weren't sought systematically.", "For Cl as an interstitial, at the boundary: its route along [10-1-2] passes a form with an atom on another element's site, and such routes weren't sought systematically.", "For Cl as an interstitial, at the boundary: its lowest form also has N of the clean cell over 0.7 Å from any site, as when the guest pushes an atom aside or takes its place.", "For Cl as an interstitial, in the perfect crystal: its lowest form has an atom on another element's site, and might come apart. Such forms weren't sought systematically, so other cells may have one that was missed. In r²SCAN, at the relaxations' settings, it lies 2.86 eV under the lowest relaxed form with none, from which its barriers would be that much lower. Its routes don't pass that form, so its barriers assume equilibrium between the forms, and leaving it may take more.", "For Cl as an interstitial, in the perfect crystal: its lowest form also has N of the clean cell over 0.7 Å from any site, as when the guest pushes an atom aside or takes its place."]}, "run_times": ["search for forms and paths on the learned potential PET-MAD (257 atoms): 6,556 s on 16 vCPUs (AMD EPYC).", "force constants on the learned potential PET-MAD, from which DFT's optimiser starts, 6 runs (257 atoms): 85 to 404 s each on 8 vCPUs (AMD EPYC).", "r²SCAN relaxations of forms, paths and saddles in the DFT code, 9 runs (257 atoms): 18 to 362 s each on one H100.", "search for forms and paths on the learned potential PET-MAD, 13 runs (129 to 257 atoms): 2 to 4,554 s each on 8 vCPUs (AMD EPYC, Intel Xeon).", "r²SCAN single point, with a search for lower electronic states, in the DFT code, 16 runs (129 to 433 atoms): 38 to 113 s each on one H100.", "PBEsol stresses of the perfect crystal, for its lattice, in the DFT code (2 atoms): 7 s on 16 vCPUs (AMD EPYC).", "PBEsol single point, with a search for lower electronic states, in the DFT code, 4 runs (129 to 257 atoms): 26 to 61 s each on one H100.", "RPBE stresses of the perfect crystal, for its lattice, in the DFT code (2 atoms): 10 s on 16 vCPUs (AMD EPYC).", "RPBE single point, with a search for lower electronic states, in the DFT code, 4 runs (129 to 257 atoms): 25 to 61 s each on one H100.", "r²SCAN single point, with a search for lower electronic states, in the DFT code (256 atoms): 68 s on one H200.", "PBEsol single point, with a search for lower electronic states, in the DFT code (256 atoms): 47 s on one H200.", "RPBE single point, with a search for lower electronic states, in the DFT code (256 atoms): 43 s on one H200.", "r²SCAN relaxations of forms, paths and saddles in the DFT code, 5 runs (129 atoms): 402 to 2,371 s each on 8 vCPUs (AMD EPYC 9755).", "r²SCAN single point, with a search for lower electronic states, in the DFT code (128 atoms): 491 s on 16 vCPUs (AMD EPYC).", "PBEsol single point, with a search for lower electronic states, in the DFT code (128 atoms): 308 s on 16 vCPUs (AMD EPYC).", "RPBE single point, with a search for lower electronic states, in the DFT code (128 atoms): 261 s on 16 vCPUs (AMD EPYC).", "r²SCAN relaxation (129 atoms): 446 s on 8 vCPUs (AMD EPYC 9755).", "r²SCAN relaxation (433 atoms): 37 s on one H100."]}